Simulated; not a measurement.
{"formula": "YAg3Se3", "space_group": "R-3", "property": "band gap under pressure", "method": {"name": "r²SCAN, from cells of slightly less and more volume with the shape and atoms relaxed, at 0 K", "program": "dft", "known_error": "In our tests of r²SCAN on nine mostly stiff crystals without moments, the gap's dE/d ln V was on average 1.0 eV from the measured one and its dE/dP 7 meV per GPa, though a soft crystal's error per GPa can be many times that."}, "notes": ["The remaining notes are on the crystal's structure and ground state.", "r²SCAN puts Cu's and Ag's filled d levels too high, so such a compound's gap is typically 0.6 to 1.1 eV too narrow, and can close."], "caution": "Some of these results are doubtful; see the notes after them.", "structure": {"cell": {"a": 7.428, "c": 20.913}, "sites": [["Ag", "18f", 0.0033, 0.3425, 0.3713], ["Y", "6c", 0, 0, 0.1664], ["Se", "18f", 0.001, 0.6628, 0.4274]], "relaxed_in": "r²SCAN", "starting_structure": "a calculated one from the Alexandria database"}, "values": {"gap_slope_with_pressure_meV_per_GPa": 0.6, "gap_slope_with_log_volume_eV": -0.03, "least_direct_gap_slope_with_log_volume_eV": -0.03, "hydrostatic_bulk_modulus_GPa": 46.5}, "ground_state": {"method": "r²SCAN", "program": "dft", "energy_above_hull_meV_per_atom": 24, "band_gap_eV": 1.14, "magnetic_order": "none"}, "notes_on_the_results": {"notes": ["With 2% less and more volume (steps of 0.02 in ln V), and the shape and atoms relaxed, the pressure changes by +0.97 and −0.89 GPa, which is a bulk modulus of 46.5 GPa. Each 1% of volume changes a by 0.35% and c by 0.29%.", "The r²SCAN gap changes by +2 meV when squeezed and by +1 meV when stretched, so dE/d ln V is −0.03 eV and dE/dP is 0.6 meV per GPa. The two sides differ, so that slope is rough.", "The gap stays direct, so the least direct gap has nearly the same slope.", "A slope of under 1 eV in the volume is within the method's error, so even its sign is unsure."]}, "run_times": {"this_property": ["r²SCAN relaxation in a fixed cell, 5 runs (14 atoms, 5×5×5 k-mesh): from 9 s (1 step) to 28 s (5 steps) on 16 vCPUs (AMD EPYC), summing to 89 s.", "r²SCAN single point with band energies, 3 runs (14 atoms, 3×3×3 k-mesh, bands at 14 k-points): 9 to 12 s each on 4 vCPUs (AMD EPYC), summing to 33 s.", "Together these used 26 vCPU-minutes."]}}